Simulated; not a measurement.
{"formula": "CrNi9Sn2", "space_group": "P4/mmm", "property": "plasma frequency and Fermi velocity", "method": {"name": "r²SCAN", "program": "The DFT code and BoltzTraP2 26.3.1", "known_error": "In our tests on 28 metals, its plasma frequencies missed the measured ones by 13% in the median and were mostly too high, most of all in the magnets Fe and FeSn, at 1.7 and 2.6 times the measured."}, "notes": ["BoltzTraP2 interpolated the bands from 889 irreducible k-points. The sums over the Fermi surface are at 300 K, without spin–orbit coupling. The plasma frequency is Drude's, unscreened. All electrons are taken to have one mean free path λ, which isn't calculated. Correlations that make electrons heavier are left out.", "These are the figures of the magnetic order that is given, and can change much with that order.", "The remaining notes are on the crystal's structure and ground state.", "r²SCAN puts the magnetic metals Cr, Fe and Co too low in energy beside many of their compounds, so one that has been made can seem unstable, most of all where that element is among its competing phases.", "r²SCAN can give a metal moments that are too large, or that the real one lacks, and can choose the wrong order."], "caution": "The crystal's structure or ground state is in some doubt; see the notes after the results.", "structure": {"cell": {"a": 3.645, "c": 10.836}, "sites": [["Cr", "1a", 0, 0, 0], ["Ni", "1c", 0.5, 0.5, 0], ["Ni", "2e", 0, 0.5, 0.5], ["Ni", "2h", 0.5, 0.5, 0.3284], ["Ni", "4i", 0, 0.5, 0.1544], ["Sn", "2g", 0, 0, 0.3278]], "relaxed_in": "r²SCAN", "starting_structure": "a calculated one from the Alexandria database"}, "values": {"plasma_frequency_eV": 2.25, "rms_fermi_velocity_1e5_m_per_s": 1.91, "resistivity_times_mean_free_path_1e-16_ohm_m2": 22.0, "lowest_plasma_frequency_eV": 2.02, "highest_plasma_frequency_eV": 2.35, "resistivity_times_mean_free_path_along_best_axis_1e-16_ohm_m2": 20.0, "resistivity_times_mean_free_path_along_worst_axis_1e-16_ohm_m2": 27.4, "spin_polarisation_of_current_percent": 6}, "ground_state": {"method": "r²SCAN", "program": "dft", "energy_above_hull_meV_per_atom": 25, "magnetic_order": "ferromagnetic", "kind_of_order_is_decided_in_this_method": false}, "notes_on_the_results": {"notes": ["The plasma frequency is 2.35 eV in the ab plane and 2.02 along c, with a root mean square of 2.25.", "The resistivity times λ is 20.0 × 10⁻¹⁶ Ω m² in the ab plane and 27.4 along c, with a harmonic mean of 22.0.", "The mean plasma frequency is 1.64 eV for the majority spin and 1.54 eV for the minority spin, which add in squares. In these sums the two spins have 0.52 and 0.12 states per eV and atom, with root-mean-square velocities of 1.54 and 2.99 × 10⁵ m/s. With one relaxation time, the current's spin polarisation is 6%, in favour of the majority spin.", "The remaining notes are on the crystal's structure and ground state.", "The magnetic order is undecided, since the lowest states are too close to rank with confidence."]}, "run_times": {"this_property": ["r²SCAN single point with band energies, 9 runs (12 atoms, 784 k-points, spin-polarised): from 20 s (bands at 60 k-points) to 51 s (bands at 320 k-points) on 16 vCPUs (AMD EPYC), summing to 5.5 min.", "BoltzTraP2, band interpolation and Boltzmann transport, 4 runs (12 atoms, 26 bands): from 6 s (60 irreducible k-points) to 13 s (889 irreducible k-points) on 4 vCPUs (AMD EPYC), summing to 34 s.", "Together these used 91 vCPU-minutes."]}}